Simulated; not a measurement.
{"formula": "AuSbSe", "space_group": "Pmn2_1", "property": "Bader charges", "method": {"name": "r²SCAN+rVV10, with Bader's analysis of the density", "program": "our DFT code", "known_error": "In our tests on over 100 crystals, our DFT code's and VASP's mean charges of an element differed by 0.01 e in the median, and by about 0.3 e at most, in perchlorates, where our DFT code's match a calculation with all the electrons."}, "notes": ["A Bader charge is not an oxidation state: in a salt it's usually smaller, and in an alloy it also counts how the atoms share the space.", "Our own script averages the atoms' charges, and gives any maximum of the density on a bond between two like atoms of a non-metal or metalloid to those atoms.", "Electrons between the atoms, as in an electride, count as an atom's unless the density has a maximum there.", "The values leave out spin–orbit coupling."], "caution": "The crystal's structure or ground state is in some doubt; see the notes after the results.", "values": {"mean_charges_e": {"Au": -0.3, "Sb": 0.74, "Se": -0.44}, "mean_basin_volumes_Å3": {"Au": 24.0, "Sb": 25.7, "Se": 27.1}}, "structure": {"cell": {"a": 3.953, "b": 5.018, "c": 7.748}, "sites": [["Au", "2a", 0, 0.2385, 0], ["Sb", "2a", 0, 0.0562, 0.3669], ["Se", "2a", 0, 0.4461, 0.5883]], "relaxed_in": "r²SCAN+rVV10", "starting_structure": "a calculated one from the Alexandria database"}, "ground_state": {"method": "r²SCAN+rVV10", "program": "our DFT code", "energy_above_hull_meV_per_atom": 57, "magnetic_order": "none"}, "notes_on_the_results": {"notes": ["The remaining notes are on the crystal's structure and ground state.", "Another structure of this formula, one built by analogy with a form of AuSbTe, in space group C2/c, lies 56 meV per atom below the crystal."]}, "run_times": {"this_property": ["Our DFT code, r²SCAN+rVV10 single point with Bader charges (6 atoms, 600 k-points): 34 s on 4 vCPUs (AMD EPYC)."]}}